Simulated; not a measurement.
{"formula": "Y2NiSb4", "space_group": "P-4m2", "property": "plasma frequency and Fermi velocity", "method": {"name": "r²SCAN+rVV10", "program": "The DFT code and BoltzTraP2 26.3.1", "known_error": "In our tests on 28 metals, its plasma frequencies missed the measured ones by 13% in the median and were mostly too high, most of all in the magnets Fe and FeSn, at 1.7 and 2.6 times the measured."}, "notes": ["BoltzTraP2 interpolated the bands from 752 irreducible k-points. The sums over the Fermi surface are at 300 K, without spin–orbit coupling. The plasma frequency is Drude's, unscreened. All electrons are taken to have one mean free path λ, which isn't calculated. Correlations that make electrons heavier are left out."], "structure": {"cell": {"a": 4.294, "c": 9.349}, "sites": [["Y", "2g", 0, 0.5, 0.2347], ["Ni", "1a", 0, 0, 0], ["Sb", "1c", 0.5, 0.5, 0.5], ["Sb", "1d", 0, 0, 0.5], ["Sb", "2g", 0, 0.5, 0.8715]], "relaxed_in": "r²SCAN+rVV10", "starting_structure": "a calculated one, made by putting other elements into a structure from the Materials Project or the Crystallography Open Database and relaxing it with the learned potential PET-OMat"}, "values": {"plasma_frequency_eV": 3.75, "rms_fermi_velocity_1e5_m_per_s": 5.66, "resistivity_times_mean_free_path_1e-16_ohm_m2": 20.7, "lowest_plasma_frequency_eV": 1.65, "highest_plasma_frequency_eV": 4.44, "resistivity_times_mean_free_path_along_best_axis_1e-16_ohm_m2": 15.0, "resistivity_times_mean_free_path_along_worst_axis_1e-16_ohm_m2": 87.0}, "ground_state": {"method": "r²SCAN+rVV10", "program": "dft", "energy_above_hull_meV_per_atom": 33, "magnetic_order": "none"}, "notes_on_the_results": {"notes": ["The plasma frequency is 4.44 eV in the ab plane and 1.65 along c, with a root mean square of 3.75. On their own k-mesh, these sums have 0.41 states per eV and atom at the Fermi level.", "The resistivity times λ is 15.0 × 10⁻¹⁶ Ω m² in the ab plane and 87.0 along c, with a harmonic mean of 20.7."]}, "run_times": {"this_property": ["r²SCAN+rVV10 single point with band energies (7 atoms, 294 k-points, bands at 56 k-points): 24 s on 4 vCPUs (AMD EPYC).", "r²SCAN+rVV10 single point with band energies, 6 runs (7 atoms, 294 k-points): from 11 s (bands at 126 k-points) to 20 s (bands at 752 k-points) on 16 vCPUs (AMD EPYC), summing to 90 s.", "BoltzTraP2, band interpolation and Boltzmann transport, 4 runs (7 atoms): from 3 s (5 bands, 56 irreducible k-points) to 6 s (6 bands, 288 irreducible k-points) on 4 vCPUs (AMD EPYC), summing to 18 s.", "Together these used 27 vCPU-minutes."]}}